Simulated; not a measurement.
{"formula": "BaZnF4", "space_group": "Cmc2_1", "property": "the electronic and static permittivities, Born charges and optical vibrations at Γ", "method": {"name": "the dielectric response, starting from the crystal as relaxed in r²SCAN0", "program": "our DFT code", "run_in": "r²SCAN0", "as_run": ["Our DFT code calculated the response to a field and the vibrations at Γ by perturbation theory in r²SCAN0, for the relaxed crystal. The force constants come from a coarser k-mesh than usual, and are corrected by the change that r²SCAN shows between the two."], "by_quantity": ["birefringence: r²SCAN0, of the electrons alone, at long wavelengths; in size", "refractive index: r²SCAN0, of the electrons alone, at long wavelengths"], "in_general": "Perturbation theory gives the electronic permittivity and, except in most magnets, the Born charges. Where it can't take the ground state's functional, another stands in. Harmonic vibrations give the ions' part. Against measurements, r²SCAN's electronic permittivity was typically 5% off (HSE06's 2%), at worst 31% high or 66% low, and the top frequency 3%. Across 120 crystals, r²SCAN's static permittivity was typically 4% off below 20, and 21% above. Our DFT code gives the electrons' response and force constants. A repeat uses VASP. Our own scripts take slopes where runs give only forces or Berry phases, impose symmetry and sum rules, find the modes, and apply Gonze and Lee's formulas."}, "notes": ["Our DFT code calculated the response to a field and the vibrations at Γ by perturbation theory in r²SCAN0, for the relaxed crystal. The force constants come from a coarser k-mesh than usual, and are corrected by the change that r²SCAN shows between the two."], "values": {"electronic_permittivity": 2.27, "static_permittivity": 11.6, "refractive_index": 1.505, "birefringence": 0.027, "lowest_optical_vibration_at_Γ_in_cm⁻¹": 54, "highest_vibration_at_Γ_without_the_longitudinal_shift_in_cm⁻¹": 498, "highest_vibration_at_Γ_with_the_longitudinal_shift_in_cm⁻¹": 512}, "structure": {"cell": {"a": 4.184, "b": 14.467, "c": 5.81}, "sites": [["Ba", "4a", 0, 0.1472, 0], ["Zn", "4a", 0, 0.4128, 0.0387], ["F", "4a", 0, 0.0778, 0.5504], ["F", "4a", 0, 0.3017, 0.2389], ["F", "4a", 0, 0.3321, 0.7689], ["F", "4a", 0, 0.4716, 0.3621]], "relaxed_in": "r²SCAN0", "starting_structure": "a measured one from the Crystallography Open Database"}, "notes_on_the_results": {"notes": ["Electronic permittivity ε∞, with the ions held: 2.30 along a, 2.22 along b and 2.28 along c, with a mean of 2.27. Well below the gap and above the vibrations, the mean gives a refractive index of 1.505, and the birefringence is 0.027.", "Born charges in e, as means over directions: Ba +2.62 (principal values +2.32, +2.72 and +2.81), Zn +2.26, F1 −1.22 (principal values −1.65, −1.14 and −0.87), F2 −1.24, F3 −1.22 (principal values −1.39, −1.24 and −1.03), F4 −1.20 (principal values −1.55, −1.03 and −1.02). For a shift and a field along c they are +2.60, +2.32, −1.10, −1.20, −1.37 and −1.25.", "Static permittivity, with the ions free and the cell held: 9.58 along a, 16.0 along b and 9.10 along c, with a mean of 11.6. Of the 9.29 that the ions add to the mean, 3.24 comes from the vibration at 54 cm⁻¹ (kinetic energy 59% Ba and 31% F), 1.49 from that at 175 cm⁻¹ (75% F and 23% Zn) and 0.79 from that at 205 cm⁻¹ (88% F and 11% Ba). The polar vibrations' mean frequency, weighted by what each adds and taken over inverse squares, is 81 cm⁻¹.", "Optical vibrations at Γ, without the longitudinal shift, run from 54 to 498 cm⁻¹, and number 33. The lowest one's kinetic energy is 59% Ba and 31% F, and the highest one's 97% F. With the field that a long polar wave brings, the highest frequency in any direction is 512 cm⁻¹, and that vibration's kinetic energy is 89% F and 11% Zn."]}, "run_times": {"this_calculation": ["Our DFT code, r²SCAN0 DFPT Γ-point phonons with their ground state (12 atoms, 36 k-points): 12 min on 16 vCPUs (AMD EPYC).", "Our DFT code, r²SCAN DFPT Γ-point phonons with their ground state, 2 runs (12 atoms): 76 s (48 k-points) and 2.1 min (36 k-points) on 16 vCPUs (AMD EPYC).", "Our DFT code, r²SCAN0 single point (12 atoms, 20 k-points): 19 s on 16 vCPUs (AMD EPYC).", "Our DFT code, r²SCAN0 DFPT permittivity and Born charges with their ground state (12 atoms, 20 k-points): 3.0 min on 16 vCPUs (AMD EPYC).", "Together these used 4.9 vCPU-hours."]}}